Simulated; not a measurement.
{"formula": "Zr2Pt2GaSb", "space_group": "I-42d", "property": "point defect", "of": {"defect": "interstitial H"}, "method": {"name": "HSE06 supercell at one k-point, with the atoms held where r²SCAN left them after a search in PBEsol, and corrected for its size", "program": "VASP 6.6.1, with our DFT code for the band gap and the permittivities, and pydefect 0.10.1 for the correction", "known_error": "Hydrogen's levels were 0.09 eV from measured ones on average in eight semiconductors."}, "notes": ["Only its likeliest places were calculated, so a lower one may have been missed. Only the nearest neighbours are listed, so longer bonds may be left out.", "The remaining notes are on the crystal's structure and ground state.", "In an intermetallic compound, boride, carbide or silicide of a transition metal, the gap in r²SCAN can be too wide as well as too narrow.", "With spin–orbit coupling a gap in r²SCAN is usually too narrow, so it needn't be nearer the real one than the gap without."], "structure": {"cell": {"a": 6.292, "c": 12.567}, "sites": [["Zr", "8c", 0, 0, 0.2446], ["Pt", "8d", 0.2443, 0.25, 0.125], ["Ga", "4a", 0, 0, 0], ["Sb", "4b", 0, 0, 0.5]], "relaxed_in": "r²SCAN", "starting_structure": "a calculated one from the Open Quantum Materials Database"}, "values": {"host_band_gap_eV": 1.4, "stable_charges": [1, -1], "transition_levels": [{"charges": "+1/-1", "above_valence_band_eV": 0.96, "below_conduction_band_eV": 0.44}]}, "ground_state": {"method": "r²SCAN", "program": "our DFT code", "energy_above_hull_meV_per_atom": 0, "magnetic_order": "none"}, "notes_on_the_results": {"notes": ["Charges from +1 to −1 were calculated, in a supercell of 60 atoms whose images lie 11.8 Å apart. There, at one mean-value k-point, away from Γ, VASP relaxed 13 defect structures with PBEsol, and then, with r²SCAN, the best at each charge that the defect held. A relaxation stops, often at its first step in the second functional, once it is predicted to gain under 4 meV more in the first or 8 meV in the second, and that gain is counted. One that runs out of steps may have up to 50 meV left. The size correction (after Kumagai and Oba) uses a static permittivity of 20.", "VASP then ran HSE06 on three of the defect's structures and on the perfect cell, with the atoms held. Those are the states that were stable in r²SCAN or might become so, and the hybrid hasn't tested any other charge. The valence-band top is the perfect cell's highest level, moved by r²SCAN's step from its k-point to the true top, and the gap of 1.4 eV is HSE06's by our DFT code. These values leave out spin–orbit coupling, which narrows the ground state's gap by 0.13 eV.", "As the Fermi level rises through the gap, the defect's charge goes from +1 to −1. (+1/−1) lies 0.96 eV above the valence-band top and 0.44 eV below the conduction-band bottom. It takes more than one electron at once (negative U), and there the charge 0 lies 0.40 eV higher.", "Counting from the valence-band top, the study from r²SCAN's energies, in the same gap, has (+1/−1) at 0.99 eV.", "At a charge of +1, it has 1 Pt at 1.69 Å and 1 Ga at 1.92 Å. At a charge of −1, it has 2 Zr at 2.19 to 2.27 Å and 2 Ga at 2.55 Å."]}, "run_times": {"this_property": ["Our DFT code, r²SCAN single point (12 atoms, 36 k-points): 10 s on 4 vCPUs (AMD EPYC).", "Our DFT code, HSE06 single point with band energies (12 atoms, 75 k-points, bands at 2 k-points): 2.3 min on 16 vCPUs (AMD EPYC).", "Our DFT code, r²SCAN single point with band energies (12 atoms, 75 k-points, bands at 4 k-points): 13 s on 4 vCPUs (AMD EPYC).", "Our DFT code, r²SCAN DFPT Γ-point phonons, permittivity and Born charges with their ground state (12 atoms, 5×5×5 k-mesh, further k-points of its own for the field's response): 69 s on 16 vCPUs (AMD EPYC).", "pydefect, finite-size charge corrections, 15 runs: 1 to 3 s each on 4 vCPUs (AMD EPYC), summing to 32 s.", "Its runs, timed or not, include those on the perfect crystal, and the semilocal search for the defect's structures."]}}